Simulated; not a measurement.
{"formula": "C5H5F5O2Zn", "space_group": "P-1", "property": "electric field gradients and quadrupole couplings", "method": {"name": "r²SCAN+rVV10", "program": "dft", "known_error": "In our tests on 74 crystals, 83 quadrupole couplings of various elements lay typically 10% from the measured ones, and within 25% four times in five, though small ones can be far off."}, "notes": ["The gradients are for atoms at rest. Vzz is the tensor's principal value of largest size. A coupling is the size of eQVzz/h, for the isotope's tabulated quadrupole moment Q (Stone, IAEA, INDC(NDS)-0833, 2021). A site's number counts its element's sites in the structure's order.", "Our tests had no ²H. Where water or a CH₃, NH₃ or NH₄ group turns, a measured coupling is an average, and can be far smaller.", "The remaining notes are on the crystal's structure and ground state.", "The gap in r²SCAN+rVV10 is typically 20 to 30% too narrow, by our tests."], "caution": "Some of these results are doubtful; see the notes after them.", "values": {"sites": {"Zn1": {"Vzz_1e21_V_per_m2": -15.4, "asymmetry": 0.18, "Vzz_axis": "towards a neighbouring C", "isotope": "67Zn", "quadrupole_coupling_size_MHz": 45.3, "highest_NQR_line_MHz": 13.5}, "Zn2": {"Vzz_1e21_V_per_m2": -15.2, "asymmetry": 0.3, "Vzz_axis": "towards a neighbouring C", "isotope": "67Zn", "quadrupole_coupling_size_MHz": 45.0, "highest_NQR_line_MHz": 13.3}, "H1": {"Vzz_1e21_V_per_m2": 2.82, "asymmetry": 0.05, "isotope": "2H", "quadrupole_coupling_size_MHz": 0.195, "highest_NQR_line_MHz": 0.149}, "H2": {"Vzz_1e21_V_per_m2": 2.87, "asymmetry": 0.06, "isotope": "2H", "quadrupole_coupling_size_MHz": 0.198, "highest_NQR_line_MHz": 0.151}, "H3": {"Vzz_1e21_V_per_m2": 2.79, "asymmetry": 0.01, "isotope": "2H", "quadrupole_coupling_size_MHz": 0.193, "highest_NQR_line_MHz": 0.145}, "H4": {"Vzz_1e21_V_per_m2": 2.8, "asymmetry": 0.01, "isotope": "2H", "quadrupole_coupling_size_MHz": 0.193, "highest_NQR_line_MHz": 0.146}, "H5": {"Vzz_1e21_V_per_m2": 2.84, "asymmetry": 0.02, "isotope": "2H", "quadrupole_coupling_size_MHz": 0.197, "highest_NQR_line_MHz": 0.148}, "H6": {"Vzz_1e21_V_per_m2": 2.87, "asymmetry": 0.06, "isotope": "2H", "quadrupole_coupling_size_MHz": 0.198, "highest_NQR_line_MHz": 0.151}, "H7": {"Vzz_1e21_V_per_m2": 2.83, "asymmetry": 0.02, "isotope": "2H", "quadrupole_coupling_size_MHz": 0.195, "highest_NQR_line_MHz": 0.148}, "H8": {"Vzz_1e21_V_per_m2": 2.8, "asymmetry": 0.02, "isotope": "2H", "quadrupole_coupling_size_MHz": 0.194, "highest_NQR_line_MHz": 0.146}, "H9": {"Vzz_1e21_V_per_m2": 2.88, "asymmetry": 0.03, "isotope": "2H", "quadrupole_coupling_size_MHz": 0.199, "highest_NQR_line_MHz": 0.151}, "H10": {"Vzz_1e21_V_per_m2": 2.82, "asymmetry": 0.05, "isotope": "2H", "quadrupole_coupling_size_MHz": 0.195, "highest_NQR_line_MHz": 0.149}, "C1": {"Vzz_1e21_V_per_m2": 0.86, "asymmetry": 0.64}, "C2": {"Vzz_1e21_V_per_m2": 0.5, "asymmetry": 0.58}, "C3": {"Vzz_1e21_V_per_m2": -3.56, "asymmetry": 0.01}, "C4": {"Vzz_1e21_V_per_m2": -4.31, "asymmetry": 0.78}, "C5": {"Vzz_1e21_V_per_m2": 3.3, "asymmetry": 0.28}, "C6": {"Vzz_1e21_V_per_m2": 3.37, "asymmetry": 0.28}, "C7": {"Vzz_1e21_V_per_m2": -4.38, "asymmetry": 0.77}, "C8": {"Vzz_1e21_V_per_m2": -3.51, "asymmetry": 0.01}, "C9": {"Vzz_1e21_V_per_m2": 0.62, "asymmetry": 0.83}, "C10": {"Vzz_1e21_V_per_m2": 0.48, "asymmetry": 0.29}, "O1": {"Vzz_1e21_V_per_m2": -11.0, "asymmetry": 0.84, "isotope": "17O", "quadrupole_coupling_size_MHz": 6.79, "highest_NQR_line_MHz": 1.84}, "O2": {"Vzz_1e21_V_per_m2": -12.0, "asymmetry": 0.72, "isotope": "17O", "quadrupole_coupling_size_MHz": 7.43, "highest_NQR_line_MHz": 2.06}, "O3": {"Vzz_1e21_V_per_m2": -11.8, "asymmetry": 0.71, "isotope": "17O", "quadrupole_coupling_size_MHz": 7.29, "highest_NQR_line_MHz": 2.02}, "O4": {"Vzz_1e21_V_per_m2": -10.3, "asymmetry": 0.87, "isotope": "17O", "quadrupole_coupling_size_MHz": 6.39, "highest_NQR_line_MHz": 1.73}, "F1": {"Vzz_1e21_V_per_m2": 28.1, "asymmetry": 0.05}, "F2": {"Vzz_1e21_V_per_m2": 27.3, "asymmetry": 0.02}, "F3": {"Vzz_1e21_V_per_m2": 27.6, "asymmetry": 0.02}, "F4": {"Vzz_1e21_V_per_m2": 28.9, "asymmetry": 0.05}, "F5": {"Vzz_1e21_V_per_m2": 27.7, "asymmetry": 0.01}, "F6": {"Vzz_1e21_V_per_m2": 27.7, "asymmetry": 0.01}, "F7": {"Vzz_1e21_V_per_m2": 28.9, "asymmetry": 0.07}, "F8": {"Vzz_1e21_V_per_m2": 27.5, "asymmetry": 0.02}, "F9": {"Vzz_1e21_V_per_m2": 27.4, "asymmetry": 0.03}, "F10": {"Vzz_1e21_V_per_m2": 28.0, "asymmetry": 0.07}}}, "structure": {"cell": {"a": 9.345, "b": 9.309, "c": 9.716, "alpha": 63.23, "beta": 84.11, "gamma": 84.44}, "sites": [["Zn", "2i", 0.0785, 0.3812, 0.1691], ["Zn", "2i", 0.4128, 0.3198, 0.0947], ["H", "2i", 0.0495, 0.1063, 0.1941], ["H", "2i", 0.0815, 0.0904, 0.3752], ["H", "2i", 0.1765, 0.9701, 0.6291], ["H", "2i", 0.1723, 0.7989, 0.5981], ["H", "2i", 0.2061, 0.7773, 0.7813], ["H", "2i", 0.3285, 0.1287, 0.3706], ["H", "2i", 0.4013, 0.3733, 0.3923], ["H", "2i", 0.502, 0.1999, 0.5129], ["H", "2i", 0.4202, 0.6627, 0.6651], ["H", "2i", 0.4919, 0.9129, 0.6775], ["C", "2i", 0.0205, 0.1606, 0.2733], ["C", "2i", 0.1415, 0.8467, 0.6818], ["C", "2i", 0.1728, 0.2546, 0.6993], ["C", "2i", 0.1925, 0.4205, 0.6932], ["C", "2i", 0.2146, 0.4091, 0.854], ["C", "2i", 0.2837, 0.6335, 0.0888], ["C", "2i", 0.2961, 0.8026, 0.079], ["C", "2i", 0.313, 0.7972, 0.2378], ["C", "2i", 0.4291, 0.1853, 0.3138], ["C", "2i", 0.4804, 0.2787, 0.3925], ["O", "2i", 0.1139, 0.461, 0.9184], ["O", "2i", 0.1697, 0.5689, 0.1557], ["O", "2i", 0.3336, 0.3454, 0.9048], ["O", "2i", 0.3868, 0.5775, 0.0308], ["F", "2i", 0.0743, 0.5166, 0.6334], ["F", "2i", 0.0681, 0.1814, 0.8055], ["F", "2i", 0.137, 0.2746, 0.5619], ["F", "2i", 0.1783, 0.8968, 0.0185], ["F", "2i", 0.1938, 0.7513, 0.33], ["F", "2i", 0.294, 0.1618, 0.7347], ["F", "2i", 0.3074, 0.4834, 0.5954], ["F", "2i", 0.3408, 0.9433, 0.2183], ["F", "2i", 0.4227, 0.6937, 0.304], ["F", "2i", 0.4129, 0.873, 0.9864]], "relaxed_in": "r²SCAN+rVV10", "starting_structure": "a measured one from the Crystallography Open Database"}, "ground_state": {"method": "r²SCAN+rVV10", "program": "dft", "energy_above_hull_meV_per_atom": 354, "magnetic_order": "none"}, "notes_on_the_results": {"notes": ["Where the asymmetry is near 1, Vzz's sign and axis say little.", "The remaining notes are on the crystal's structure and ground state.", "The crystal's relaxation moved far from the starting structure.", "Its volume ends 10% smaller than in the measured structure from which it began. The calculation leaves out thermal and zero-point expansion."]}, "run_times": {"this_property": ["r²SCAN+rVV10 single point with electric field gradients (72 atoms, 60 k-points): 44 s on 16 vCPUs (AMD EPYC)."]}}